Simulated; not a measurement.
{"formula": "Sc(OH)3", "space_group": "R-3", "property": "effective masses", "method": {"name": "r²SCAN without spin–orbit coupling or phonons, as the bare bands' conductivity masses, averaged over each edge's carriers at 300 K", "program": "The DFT code and BoltzTraP2 26.3.1"}, "notes": ["A carrier's mass is the harmonic mean over directions.", "The distance to the next band is the least at one k-point, among the states within 0.1 eV of the edge.", "Coordinates of k are in the reciprocal axes of the conventional cell.", "The remaining notes are on the crystal's structure and ground state.", "The gap in r²SCAN is typically 20 to 30% too narrow, by our tests."], "caution": "Some of these results are doubtful; see the notes after them.", "structure": {"cell": {"a": 11.159, "c": 6.752}, "sites": [["Sc", "3a", 0, 0, 0], ["Sc", "9e", 0.5, 0, 0], ["O", "18f", 0.0106, 0.161, 0.1797], ["O", "18f", 0.0508, 0.2744, 0.5979], ["H", "18f", 0.0242, 0.6005, 0.6515], ["H", "18f", 0.0723, 0.8829, 0.735]], "relaxed_in": "r²SCAN", "starting_structure": "a calculated one from the Materials Project"}, "values": {"electron_mass_mₑ": 3.0, "electron_masses_by_direction_mₑ": {"in the ab plane": 3.0, "along c": 3.1}, "electron_density_of_states_mass_mₑ": 4.7, "effective_density_of_conduction_states_at_300_K_per_cm3": 2.5e+20, "conduction_bottom_at": "zone-boundary point k = (0, 1, 0.5)", "distance_to_the_next_conduction_band_eV": 0.0, "hole_mass_mₑ": 6.9, "hole_masses_by_direction_mₑ": {"in the ab plane": 6.1, "along c": 9.1}, "hole_density_of_states_mass_mₑ": 15, "effective_density_of_valence_states_at_300_K_per_cm3": 1.5e+21, "valence_top_at": "near k = (0.78, 0.17, 0.11)", "distance_to_the_next_valence_band_eV": 0.0}, "ground_state": {"method": "r²SCAN", "program": "dft", "energy_above_hull_meV_per_atom": 0, "magnetic_order": "none"}, "notes_on_the_results": {"notes": ["HSE06 puts the conduction bottom at Γ, so the electrons' masses may differ from these.", "HSE06 puts the valence top at zone-boundary point k = (0.5, 0.5, 0), so the holes' masses may differ from these."], "on_the_method": {"known_error": "We have no test on bands as narrow as its electrons' and holes', whose masses depend strongly on the functional, and whose real carriers often hop as small polarons."}}, "run_times": {"this_property": ["r²SCAN single point with band energies, 5 runs (28 atoms, 32 k-points): from 4 s (bands at 40 k-points) to 22 s (bands at 320 k-points) on 16 vCPUs (AMD EPYC), summing to 66 s.", "r²SCAN single point with band energies (28 atoms, 32 k-points, bands at 1 k-point): 5 s on 4 vCPUs (AMD EPYC).", "BoltzTraP2, band interpolation and Boltzmann transport (28 atoms, 13 bands, 553 irreducible k-points): 8 s on 4 vCPUs (Intel Xeon).", "Together these used 18 vCPU-minutes."]}}